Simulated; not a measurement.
{"formula": "Na5YMo4O16", "space_group": "I4_1/a", "property": "refractive index and optical absorption", "method": {"name": "r²SCAN by independent particles, moved to HSE06's gap, without excitons, local fields, phonons or spin–orbit coupling", "program": "dft", "known_error": "In our tests on 54 crystals with direct gaps over 1.2 eV, it missed the refractive index measured below the gap by 3% on average, while Abbe numbers were about a quarter too high, and absorption near the edge was often only half the measured."}, "notes": ["The onsets share the error of HSE06's gap. In our tests on 35 oxides of early transition metals to which it gave over 4 eV, HSE06's gap was always wider than the measured one, mostly an edge of absorption, by 1.0 eV on average.", "The remaining notes are on the crystal's structure and ground state.", "In a wide-gap oxide of Ti, V, Nb, Ta, Mo or W, the gap in r²SCAN is typically 0 to 15% below the measured edge of absorption, by our tests."], "structure": {"origin_choice": 2, "cell": {"a": 11.382, "c": 11.332}, "sites": [["Na", "4a", 0, 0.25, 0.125], ["Na", "16f", 0.1207, 0.0458, 0.8435], ["Y", "4b", 0, 0.25, 0.625], ["Mo", "16f", 0.0935, 0.0681, 0.3626], ["O", "16f", 0.0303, 0.398, 0.275], ["O", "16f", 0.0611, 0.3628, 0.7892], ["O", "16f", 0.0827, 0.4295, 0.5613], ["O", "16f", 0.1803, 0.4656, 0.9805]], "relaxed_in": "r²SCAN", "starting_structure": "a measured one from the Crystallography Open Database"}, "values": {"refractive_index_at_long_wavelengths": 1.9, "electronic_permittivity": 3.61, "refractive_index_at_589_nm": 1.94, "refractive_index_at_589_nm_by_polarisation": {"across c": 1.94, "along c": 1.95}, "birefringence_at_long_wavelengths": 0.003, "birefringence_at_589_nm": 0.004, "abbe_number": 30, "onset_of_direct_absorption_at_1_per_μm_eV": 5.47, "onset_above_band_gap_eV": 0.1, "onset_of_direct_absorption_at_10_per_μm_eV": 5.58, "direct_absorption_at_589_nm_per_μm": 0, "efficiency_of_an_ideal_solar_cell_0.5_μm_thick_by_direct_absorption_percent": 0.0}, "ground_state": {"method": "r²SCAN", "program": "dft", "energy_above_hull_meV_per_atom": 0, "magnetic_order": "none"}, "notes_on_the_results": {"notes": ["Every transition is moved up by 1.09 eV, which makes the least direct gap 5.38 eV, as in HSE06. That is also its band gap.", "The transition across r²SCAN's least direct gap, at Γ, is forbidden or nearly so: its Kane energy 2|p|²/m is under 0.01 eV. The first transition at that point whose mean Kane energy is 1 eV or more lies 0.45 eV higher.", "The polarisations' onsets lie close together: their spread, from where one reaches 1 per μm to where all do, is 0.04 eV.", "Up to 12 eV, the mean ε₂, smoothed by 0.1 eV, has peaks of 7.1 at 6.2 eV and 6.2 at 9.2 eV."]}, "run_times": {"this_property": ["HSE06 single point with band energies (52 atoms, 2×2×2 k-mesh, bands at 1 k-point): 26 s on 16 vCPUs (AMD EPYC).", "r²SCAN single point with independent-particle optics (52 atoms, 3×3×3 k-mesh, 414 bands, k·p interpolation between the k-points): 83 s on 16 vCPUs (AMD EPYC).", "r²SCAN single point with independent-particle optics (52 atoms, 3×3×3 k-mesh, 1 k-point for the optics, 140 empty bands): 27 s on 16 vCPUs (AMD EPYC).", "Together these used 36 vCPU-minutes."]}}